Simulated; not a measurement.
{"formula": "Mg3Ga8Al3", "space_group": "Immm", "property": "Bader charges", "method": {"name": "r²SCAN, with Bader's analysis of the density", "program": "our DFT code", "known_error": "In our tests on over 100 crystals, our DFT code's and VASP's mean charges of an element differed by 0.01 e in the median, and by about 0.3 e at most, in perchlorates, where our DFT code's match a calculation with all the electrons."}, "notes": ["Sites are numbered by element in the order of the structure's list, and are given only where an element's atoms differ by 0.05 e or more.", "A Bader charge is not an oxidation state: in a salt it's usually smaller, and in an alloy it also counts how the atoms share the space.", "Our own script averages the atoms' charges, and gives any maximum of the density on a bond between two like atoms of a non-metal or metalloid to those atoms.", "Electrons between the atoms, as in an electride, count as an atom's unless the density has a maximum there."], "structure": {"cell": {"a": 4.103, "b": 10.208, "c": 12.085}, "sites": [["Mg", "2a", 0, 0, 0], ["Mg", "4i", 0, 0, 0.2982], ["Ga", "8l", 0, 0.2942, 0.1471], ["Ga", "8l", 0, 0.3759, 0.3515], ["Al", "2d", 0.5, 0, 0.5], ["Al", "4h", 0, 0.1827, 0.5]], "relaxed_in": "r²SCAN", "starting_structure": "a calculated one from the Alexandria database"}, "values": {"mean_charges_e": {"Mg": 1.54, "Ga": -0.77, "Al": 0.52}, "charges_of_unlike_sites_e": {"Ga1": -0.69, "Ga2": -0.86, "Al1": 0.37, "Al2": 0.6}, "mean_basin_volumes_Å3": {"Mg": 7.3, "Ga": 23.2, "Al": 15.1}}, "ground_state": {"method": "r²SCAN", "program": "our DFT code", "energy_above_hull_meV_per_atom": 68, "magnetic_order": "none"}, "run_times": {"this_property": ["Our DFT code, r²SCAN single point with Bader charges (14 atoms, 375 k-points): 12 s on 16 vCPUs (AMD EPYC)."]}}